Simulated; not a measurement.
{"formula": "MnAl2Te4", "space_group": "I-42m", "property": "refractive index and optical absorption", "method": {"name": "r²SCAN+rVV10 by independent particles, moved to HSE06's gap, without excitons, local fields, phonons or spin–orbit coupling", "program": "dft", "known_error": "We have no test on magnets, and in our tests on 54 other crystals with direct gaps over 1.2 eV, it missed the refractive index measured below the gap by 3% on average."}, "notes": ["In a magnet one shift for all transitions is crude, and those within an ion's own shell, which colour many such crystals, are missing. If p, d or f levels of Te form a band edge, spin–orbit coupling mixes them, which can brighten a weak or forbidden transition, though not one that parity forbids.", "The onsets share the error of HSE06's gap. In our tests on eight chalcogenides of divalent manganese, HSE06 missed the measured gap by 0.3 eV on average, and was about 1 eV too narrow in the one oxide.", "The remaining notes are on the crystal's structure and ground state.", "A real form can lie above another if it is made at high pressure or temperature. DFT can also misrank two forms, as r²SCAN puts rutile above anatase, and hcp Co above bcc.", "Without a U, the gap in r²SCAN+rVV10 of a compound with moments on an open d shell can be several times too narrow.", "With spin–orbit coupling a gap in r²SCAN+rVV10 is usually too narrow, so it needn't be nearer the real one than the gap without.", "r²SCAN+rVV10 can choose the wrong magnetic order, or give one to a crystal that really has none."], "caution": "Some of these results are doubtful; see the notes after them.", "values": {"refractive_index_at_long_wavelengths": 2.66, "electronic_permittivity": 7.06, "refractive_index_at_589_nm": 2.94, "refractive_index_at_589_nm_by_polarisation": {"across c": 2.92, "along c": 2.98}, "birefringence_at_long_wavelengths": 0.034, "birefringence_at_589_nm": 0.067, "abbe_number": null, "onset_of_direct_absorption_at_1_per_μm_eV": 2.38, "onset_above_band_gap_eV": 0.4, "onset_of_direct_absorption_at_10_per_μm_eV": 2.89, "direct_absorption_at_589_nm_per_μm": 0, "efficiency_of_an_ideal_solar_cell_0.5_μm_thick_by_direct_absorption_percent": 13.1}, "structure": {"cell": {"a": 5.929, "c": 12.43}, "sites": [["Mn", "2a", 0, 0, 0], ["Al", "4d", 0, 0.5, 0.25], ["Te", "8i", 0.2305, 0.2305, 0.3784]], "relaxed_in": "r²SCAN+rVV10", "starting_structure": "a calculated one from the Materials Project"}, "ground_state": {"method": "r²SCAN+rVV10", "program": "dft", "energy_above_hull_meV_per_atom": 10, "magnetic_order": "antiferromagnetic"}, "notes_on_the_results": {"notes": ["Every transition is moved up by 0.46 eV, which makes the least direct gap 2.18 eV, as in HSE06. The band gap in HSE06 is 1.98 eV, and without phonons nothing is absorbed between the two.", "The transition across r²SCAN+rVV10's least direct gap is weak: its Kane energy 2|p|²/m is 0.44 eV, as a mean over polarisations (0.64 across c and 0.06 along c). The first transition at that point whose mean Kane energy is 1 eV or more lies 0.26 eV higher.", "The polarisations' onsets lie close together: their spread, from where one reaches 1 per μm to where all do, is 0.07 eV.", "Up to 9 eV, the mean ε₂, smoothed, has a peak of 14 at 5.0 eV.", "The mean index rises by 0.3261 from 656 to 486 nm, for an Abbe number of 6.0, which doesn't count, since the crystal absorbs at or near those wavelengths.", "Sunlight (AM1.5G) offers 15.1 mA/cm² above the band gap of 1.98 eV, of which a film 500 nm thick on a mirror, with no reflection at its front, absorbs 8.5. With only the radiative loss of a perfect absorber with that gap, a film's efficiency would be 13.1%.", "The order of its spins splits polarisations that the given structure makes alike, so the spread of the onsets is unsure, and the birefringence may owe something to that order.", "Spin–orbit coupling, which is left out, narrows the band gap by an estimated 0.17 eV, and may move the onsets by as much. The absorption at 589 nm could then be much stronger.", "The remaining notes are on the crystal's structure and ground state.", "The crystal lies 10 meV per atom above another structure of this formula, one built by analogy with a form of MnIn₂Te₄, in space group I-4."]}, "run_times": {"this_property": ["HSE06 single point with band energies (14 atoms, 25 k-points, bands at 7 k-points, spin-polarised): 14 min on 16 vCPUs (AMD EPYC).", "r²SCAN+rVV10 single point with independent-particle optics, 2 runs (14 atoms, 128 k-points, spin-polarised): 80 s (1 k-point for the optics, 38 empty bands) and 24 min (87 empty bands) on 16 vCPUs.", "Together these used 11 vCPU-hours."]}}